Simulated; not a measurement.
{"step": "SiCl2I2* → SiClI2* + Cl*", "face": "NiSi₂(111)", "about": "Part of a network of reactions for the thermal atomic layer deposition of NiSi2 on itself. The slab was cut from the crystal at rev-vdW-DF2's lattice (a = 5.437 Å), and is 10.9 Å thick, with its lowest 50% of atoms held and Si outermost. In rev-vdW-DF2 it had the lowest surface energy of 18 endings of 9 low-index faces that aren't polar, each in its smallest cell, at chemical potentials midway between those of the film's equilibria with its two neighbouring solids. In rev-vdW-DF2's tests of this slab with Cl, CO and an adatom, a finer k-mesh than the energies' moved an energy of adsorption by up to 0.02 eV (2.5%), a wider cell (where the site was the same) by 0.009 eV (1.1%), and more held layers by 0.01 eV (1.2%), where the percentages are of those energies' mean size.", "method": "Plane-wave PAW DFT in our DFT code. rev-vdW-DF2 made the structures and vibrations, from starts that learned potentials proposed, and r²SCAN+rVV10, optB88-vdW and RPBE are single points on those structures. optB88-vdW is close kin to rev-vdW-DF2, so their agreement shows little, and RPBE has no dispersion, so it binds large fragments too weakly. A star marks what is adsorbed. Each fragment is alone in its cell on a clean face, where a film that grows is crowded and rough. Energies are electronic, with no zero-point energy unless they say so. The slab is Ni36Si72, with its lowest 54 atoms held, in a cell of 1.15 nm² by 30 Å, with a dipole correction. Its k-mesh is 2×2 shifted for structures and 3×3 shifted for energies, which are extrapolated from a Gaussian smearing of 0.2 eV. Each energy had a search for lower electronic states. rev-vdW-DF2's also tested for a magnet, and the other methods have spin only where it found one. Wavenumbers are with the slab held still, so by the reduced mass the stretch of a bond to one of its atoms is too low, by up to about half where that atom is much the lighter. Reactants and products are each at their lowest found, and apart, from runs that aren't among those timed here. For a metal complex that any cycle doses, a whole silane, H2, O2, O3 and N2O, that is only among the forms in which it lands from the gas. Free molecules and solids were relaxed in rev-vdW-DF2 too, in cells and meshes of their own, and each method has one cutoff for them and the slab. Atoms count as bonded within 1.22 times the sum of their covalent radii plus 0.1 Å, and hollows of different stacking aren't told apart.", "search": "The learned potential PET-MAD began 18 scans and 40 guesses with the bonds half made, and refined the lowest, which it also tried at 24 other places. Another learned potential climbed from 32 copies of the lowest tops. DFT tried 2 of the lowest paths, and a lower one may exist. Moves between sites and conformers are taken to be faster than the step. One calculator jumped between all these structures, which is the likely cause of any warning on its trajectory's energy.", "known_errors": ["Against 15 barriers of small molecules on Ru, Rh, Ir and NiAl, derived from measurements (three are those of functionals that match molecular beams, one of them RPBE), the mean absolute error was 0.41 eV (46% of the mean size) in rev-vdW-DF2, 0.50 (55%) in r²SCAN+rVV10, 0.35 (39%) in optB88-vdW and 0.16 (18%) in RPBE. On average rev-vdW-DF2 put the 7 from the gas 0.56 eV (77%) too low, the 5 splittings on the surface 0.29 eV (31%) too low and the 3 recombinations 0.28 eV (22%) too high. In rev-vdW-DF2, 29 differences between them of over 0.2 eV (0.87 on average) were 58% off, and 86% had the right sign. So rev-vdW-DF2 missed our pass mark (0.2 eV and 25%, with differences under 50% off and 85% right in sign). RPBE met it. Trends between faces are barely tested. No measured case had a halogen, a precursor or a large ligand, or was on Mo or a silicide.", "A random 162 steps were searched again on PET-MAD alone, about three times as hard and from another seed. In rev-vdW-DF2 its top was over 0.1 eV lower (about 14% of a typical barrier) in 24, and that much higher in 11. Only 10 of the lower ones were converged saddles that lead to the products, and those were at most 0.5 eV lower.", "As a test of the program alone, VASP made r²SCAN+rVV10 single points on the same structures for 1099 steps of smaller fragments without spin. Its barriers differed from our DFT code's by a mean 0.004 eV (0.6% of their mean size), and by at most 0.03."], "outcome": "The top is a saddle that was converged on DFT's forces, with a negative curvature along its mode. DFT relaxations from its two sides gave the structures before and after it. Those could stop at 0.05 eV/Å, so either may be a shelf and no true minimum.", "top_above_the_reactants_eV": {"r²SCAN+rVV10": 1.09, "optB88-vdW": 0.77, "RPBE": 0.93}, "top_above_the_free_molecule_eV": {"r²SCAN+rVV10": 0.48, "optB88-vdW": 0.04, "RPBE": 1.23, "signs": "agree"}, "reaction_energy_eV": {"rev-vdW-DF2": -1.17, "r²SCAN+rVV10": -1.28, "optB88-vdW": -1.18, "RPBE": -0.98, "range": "0.30 eV, 26% of their mean size (0.11 eV without RPBE)", "signs": "agree"}, "rates": {"about": "By transition-state theory, at kT/h over the highest in free energy of the top and the two sides, with no tunnelling, diffusion or count of equivalent paths. Where two fragments meet, a constant is per site, and is to be multiplied by both coverages. The adsorbate's atoms vibrate harmonically on a rigid slab, with imaginary modes and those under 50 cm⁻¹ raised to that, which understates the entropy of what is loosely bound.", "°C": [200, 300, 400], "forward": {"rev-vdW-DF2_zero_point_change_to_the_top_eV": -0.05, "rev-vdW-DF2_prefactor_over_the_top_at_300_°C_per_s": "2.0e+13", "log10_rate_constant_per_s": {"rev-vdW-DF2": [5.4, 6.8, 7.8], "r²SCAN+rVV10": [2.1, 4.1, 5.5], "optB88-vdW": [5.5, 6.9, 7.9], "RPBE": [3.9, 5.6, 6.8], "range": [3.4, 2.8, 2.4], "range_without_RPBE": [3.4, 2.8, 2.4]}}, "backward": {"rev-vdW-DF2_zero_point_change_to_the_top_eV": -0.03, "rev-vdW-DF2_prefactor_over_the_top_at_300_°C_per_s": "1.4e+13", "log10_rate_constant_per_s": {"rev-vdW-DF2": [-7.4, -3.8, -1.3], "r²SCAN+rVV10": [-11.8, -7.4, -4.3], "optB88-vdW": [-7.3, -3.7, -1.2], "RPBE": [-6.9, -3.4, -0.9], "range": [4.9, 4.0, 3.4], "range_without_RPBE": [4.5, 3.7, 3.1]}}, "from_the_gas": {"about": "Of an ideal gas that is trapped at every collision, and then either leaves or takes this step, on 15 sites a nm².", "collisions_per_site_and_s_at_10_Pa": [4300.0, 3900.0, 3600.0], "log10_chance_per_collision": {"rev-vdW-DF2": [-6.2, -5.7, -5.3], "r²SCAN+rVV10": [-9.4, -8.3, -7.5], "optB88-vdW": [-4.7, -4.4, -4.2], "RPBE": [-17.4, -14.9, -13.1], "range": [12.7, 10.5, 8.9], "range_without_RPBE": [4.7, 3.9, 3.3]}}}, "in_rev-vdW-DF2": {"apart": {"SiCl2I2*": "no bond to the slab", "Cl*": "Cl to 1 Si", "SiClI2*": "Si to 1 Si"}, "along_the_path": {"before": {"parting_Si2–Cl3_Å": 2.05, "bonded": "no bond to the slab"}, "top": {"eV_against_the_top_on_the_structures_mesh": 0.0, "parting_Si2–Cl3_Å": 2.54, "bonded": "Cl to 1 Si"}, "after": {"eV_against_the_top_on_the_structures_mesh": -0.91, "parting_Si2–Cl3_Å": 3.44, "bonded": "Cl to 1 Si; I to 1 Si (×2)"}}, "at_the_top": {"bonds_to_the_slab_Å": {"Cl3–Si(s)": [2.32]}, "own_bonds_Å": {"Cl1–Si2": 2.09, "Si2–Cl3": 2.54, "Si2–I4": 2.55, "Si2–I5": 2.55}, "bader_charge_e": -0.56, "bader_charges_e": {"Cl1": -0.7, "Si2": 1.43, "Cl3": -0.61, "I4": -0.34, "I5": -0.34}, "work_function_eV": {"clean": 4.74, "with_it": 5.17}, "largest_move_of_a_slab_atom_Å": 0.07, "wavenumbers_cm-1": "159i 12 16 18 27 34 49 73 83 99 119 148 245 317 489", "structure_Å": "Cl1 0.00 0.00 5.92; Si2 -0.01 0.07 3.83; Cl3 1.30 -1.47 2.30; I4 -2.41 0.02 2.98; I5 0.86 2.35 3.08; Si(s) 1.78 -1.90 0.07"}}, "notes": ["SiCl2I2* is taken as it lands from the gas, with no full bond from its Si to the slab. A form with one may be much lower, and may be the one in which it lands on another face.", "In RPBE the reactant lies above the free molecule at this structure, so that method's rates here mean little."], "run_times": ["a search for a fragment's poses with the learned potential PET-MAD (113 atoms): 1,098 s on 16 vCPUs (Intel Xeon).", "a search for a step's saddles with the learned potential PET-MAD (113 atoms): 2,304 s on 16 vCPUs (AMD EPYC).", "rev-vdW-DF2 search for a saddle and its ends in our DFT code, with the learned potential PET-MAD choosing the steps (113 atoms): 1,437 s on 16 vCPUs (AMD EPYC).", "rev-vdW-DF2 relaxation of a slab in our DFT code (108 atoms): 33 s on 16 vCPUs (AMD EPYC).", "rev-vdW-DF2 single point on a slab in our DFT code, with a search for lower electronic states, 3 runs (108 to 113 atoms): 26 to 427 s each on 16 vCPUs (AMD EPYC).", "r²SCAN+rVV10 single point on a slab in our DFT code, with a search for lower electronic states, 2 runs (108 to 113 atoms): 154 to 291 s each on 16 vCPUs (AMD EPYC, Intel Xeon).", "optB88-vdW single point on a slab in our DFT code, with a search for lower electronic states, 2 runs (108 to 113 atoms): 47 to 208 s each on 16 vCPUs (AMD EPYC, Intel Xeon).", "RPBE single point on a slab in our DFT code, with a search for lower electronic states, 2 runs (108 to 113 atoms): 34 to 142 s each on 16 vCPUs (AMD EPYC, Intel Xeon).", "searches for saddles and their ends with a learned potential, and not DFT (113 atoms): 9 s on one shared H100.", "rev-vdW-DF2 force constants of an adsorbate by finite differences in our DFT code (113 atoms): 651 s on 16 vCPUs (AMD EPYC)."]}